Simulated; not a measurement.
{"formula": "NbS3", "space_group": "P2_1/c", "property": "point defect", "of": {"defect": "Se on S's site", "site": ["S", "4e", 0.3763, 0.1646, 0.5928]}, "method": {"name": "r²SCAN+rVV10 supercell at one k-point, searched from several starting structures in PBEsol, corrected for its size, and set against HSE06's band edges", "program": "VASP 6.6.1, with our DFT code for the band edges and the permittivity, and pydefect 0.10.1 for the correction"}, "caution": "Some of these results are doubtful; see the notes after them.", "structure": {"cell": {"a": 6.755, "b": 4.995, "c": 18.222, "beta": 90.07}, "sites": [["Nb", "4e", 0.0973, 0.1346, 0.1723], ["Nb", "4e", 0.3508, 0.6351, 0.3231], ["S", "4e", 0.1144, 0.6348, 0.2184], ["S", "4e", 0.1328, 0.0729, 0.9184], ["S", "4e", 0.1324, 0.6701, 0.9219], ["S", "4e", 0.3661, 0.135, 0.272], ["S", "4e", 0.3763, 0.1646, 0.5928], ["S", "4e", 0.3772, 0.5673, 0.5937]], "relaxed_in": "r²SCAN+rVV10", "starting_structure": "a calculated one from the Open Quantum Materials Database"}, "values": {"host_band_gap_eV": 1.1, "stable_charges": [0], "transition_levels": [], "formation_energy_with_fermi_level_at_valence_band_top_eV": {"+2": 0.33, "0": 0.19}, "formation_energy_with_fermi_level_in_mid_gap_eV": 0.19, "growth_for_these_energies": {"favours_the_defect": "most", "chemical_potentials_from_elements_at_0_K_eV": {"Se": 0.0, "S": -0.13}, "in_equilibrium_with": ["elemental Se", "solid NbS₂ from the Materials Project"]}}, "ground_state": {"method": "r²SCAN+rVV10", "program": "our DFT code", "energy_above_hull_meV_per_atom": 21, "magnetic_order": "none"}, "notes_on_the_results": {"notes": ["Charges from +2 to −2 were calculated, in a supercell of 128 atoms whose images lie 12.1 Å apart. There, at one mean-value k-point, away from Γ, VASP relaxed 16 defect structures with PBEsol, and then, with r²SCAN+rVV10, the best at each charge that the defect held. A relaxation stops, often at its first step in the second functional, once it is predicted to gain under 4 meV more in the first or 8 meV in the second, and that gain is counted. One that runs out of steps may have up to 50 meV left. The size correction (after Kumagai and Oba) uses a static permittivity of 6.5 to 13.2 by axis. Of three sites it is on the one that is lowest at a charge of 0, by 0.05 and 0.26 eV in PBEsol. Its other charges were started only there, and on another site its levels may differ. Of the six sites that S has, only three were calculated.", "Aligned by the mean electrostatic potential, HSE06's valence-band top lies 0.36 eV below r²SCAN+rVV10's, and its conduction-band bottom 0.28 eV above r²SCAN+rVV10's, whose gap is 0.46 eV with the supercell's settings. Unless it is said below, a deep level stays put while those edges move, so its depth changes by that edge's shift.", "The defect is neutral at every Fermi level, with no level in the gap. No positive state was found to be stable in the gap (though the crossing (+2/0) lies only 0.07 eV inside the valence band).", "At a charge of 0, it has 1 S at 2.16 Å, where S had 1 S at 2.01 Å.", "At a charge of +2, where it isn't stable, the last carriers may be the band's own, which only so small a cell holds near the defect. An electron that might trap itself beside it wasn't sought. Only the nearest neighbours are listed, so longer bonds may be left out.", "The remaining notes are on the crystal's structure and ground state.", "The crystal lies 21 meV per atom above another structure of this formula, one from the Materials Project in space group P2_1/m.", "In r²SCAN+rVV10, a gap as narrow as this crystal's is often half the real one, or less."], "on_the_method": {"known_error": "This sort of defect wasn't checked systematically, but donors' levels deeper than 0.1 eV were 0.4 eV from measured ones on average, and anion vacancies' 0.6 eV; formation energies were 0.5 eV off for Schottky and Frenkel pairs, nearly all in halides, and a like calculation of neutral oxygen vacancies was 0.8 eV off."}}, "run_times": {"this_property": ["Our DFT code, r²SCAN single point (32 atoms, 16 k-points): 17 s on 4 vCPUs (AMD EPYC).", "Our DFT code, r²SCAN single point (32 atoms, 60 k-points): 17 s on 16 vCPUs (AMD EPYC).", "Our DFT code, r²SCAN single point with band energies, 3 runs (32 atoms, 40 k-points): from 16 s (bands at 9 k-points) to 35 s (bands at 97 k-points) on 16 vCPUs (AMD EPYC), summing to 74 s.", "Our DFT code, HSE06 single point with band energies (32 atoms, 24 k-points, bands at 2 k-points): 5.5 min on 32 vCPUs (AMD EPYC).", "Our DFT code, r²SCAN single point with band energies (32 atoms, 36 k-points, bands at 4 k-points): 10 s on 16 vCPUs (AMD EPYC).", "Our DFT code, r²SCAN DFPT Γ-point phonons, permittivity and Born charges with their ground state (32 atoms, 60 k-points, further k-points of its own for the field's response): 9.7 min on 16 vCPUs (AMD EPYC).", "pydefect, finite-size charge corrections, 12 runs: 2 to 3 s each on 4 vCPUs (Intel Xeon), summing to 31 s.", "Its runs, timed or not, include those on the perfect crystal, and any on an element, but not those behind its hull of competing phases."]}}